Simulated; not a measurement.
{"material": "amorphous Ta₈₇Zr₁₃ oxide", "nominal_atomic_percent": {"O": 70.89, "Ta": 25.33, "Zr": 3.78}, "how_its_cells_were_made": "The learned potential PET-MAD-S 1.6 cooled 6 melts of about 102 atoms (starting temperature 4200 to 4400 K) at 91 to 97 K/ps, with its pressure corrected to DFT's, to 45% of their starting temperature, and then to 300 K in a few ps. VASP, in r²SCAN+rVV10 without spin, then relaxed each glass's atoms and volume at 0 K. Springs kept the hot anions from pairing. So fast a quench leaves more disorder than a real glass has, and the composition may really crystallise or unmix.", "cell": "Number 1 of 6. One cell's values scatter about the glass's.", "atoms_in_the_cell": {"O": 73, "Ta": 26, "Zr": 4}, "structure": {"method": "A learned potential's quench, last relaxed in r²SCAN+rVV10 by our DFT code.", "cubic_cell_side_angstrom": 11.121, "positions_angstrom": {"O": [[7.06, 4.26, 8.42], [5.89, 8.89, 8.52], [5.0, 5.35, 7.2], [9.32, 3.33, 9.25], [10.15, 0.56, 4.64], [9.14, 1.14, 2.36], [1.64, 0.28, 9.13], [5.87, 2.94, 6.17], [1.28, 10.83, 3.42], [0.22, 3.98, 6.0], [2.92, 9.21, 8.47], [9.89, 7.51, 6.78], [8.24, 7.25, 4.37], [10.54, 6.53, 3.99], [2.91, 8.22, 0.02], [7.12, 6.72, 7.37], [2.52, 11.05, 0.31], [3.19, 9.32, 4.91], [10.59, 3.03, 3.53], [9.88, 4.85, 1.94], [4.26, 9.4, 2.12], [9.23, 2.3, 6.94], [5.23, 0.55, 8.12], [8.24, 4.35, 4.63], [4.82, 3.06, 9.1], [7.46, 1.67, 9.67], [9.97, 9.35, 3.45], [10.24, 7.18, 0.67], [1.87, 10.48, 6.54], [5.13, 3.33, 3.26], [8.32, 10.22, 10.33], [4.21, 7.72, 6.72], [5.94, 5.76, 4.88], [2.42, 3.07, 10.39], [10.35, 0.93, 10.27], [6.14, 0.58, 2.38], [8.43, 5.42, 10.68], [0.65, 8.39, 5.23], [8.75, 9.72, 5.8], [1.15, 5.86, 10.81], [2.4, 2.8, 3.12], [10.52, 0.24, 7.44], [1.25, 7.47, 7.86], [6.01, 4.35, 0.01], [4.2, 1.03, 5.61], [1.46, 5.01, 3.61], [10.44, 5.65, 9.04], [4.46, 1.92, 0.7], [0.33, 9.13, 10.18], [5.19, 6.93, 1.23], [8.36, 3.03, 0.69], [0.23, 2.35, 8.45], [0.35, 1.4, 1.56], [7.86, 8.02, 0.7], [9.07, 4.97, 7.03], [8.06, 0.14, 7.83], [1.47, 1.56, 5.39], [3.42, 4.33, 5.13], [3.56, 4.67, 1.19], [3.63, 6.38, 3.39], [10.33, 10.07, 1.16], [1.38, 4.6, 8.1], [5.45, 10.58, 10.93], [9.1, 7.98, 9.35], [2.75, 2.15, 7.55], [2.35, 6.73, 5.62], [7.38, 5.63, 2.23], [3.84, 0.59, 3.22], [7.31, 0.97, 5.0], [11.04, 3.48, 0.19], [3.62, 6.35, 9.11], [1.73, 7.84, 2.46], [6.17, 6.65, 9.91]], "Ta": [[2.08, 9.67, 10.13], [10.6, 4.02, 7.77], [8.84, 0.55, 5.96], [9.32, 1.37, 8.79], [8.94, 6.71, 8.06], [9.49, 8.96, 11.03], [1.29, 6.92, 4.01], [2.39, 8.56, 6.66], [4.61, 2.09, 7.41], [10.39, 5.46, 0.08], [5.37, 7.1, 8.32], [1.2, 0.96, 7.39], [9.92, 2.74, 1.66], [6.9, 6.45, 0.56], [1.77, 6.12, 9.05], [2.68, 11.11, 4.62], [4.18, 3.46, 10.88], [10.57, 11.06, 2.78], [7.47, 3.55, 10.08], [8.75, 5.64, 3.48], [4.25, 5.97, 5.56], [4.69, 0.1, 1.38], [9.7, 8.35, 4.99], [1.0, 3.26, 4.46], [3.58, 7.77, 1.73], [3.54, 4.29, 3.05]], "Zr": [[6.99, 4.65, 6.38], [5.57, 1.57, 4.15], [1.09, 1.61, 10.79], [6.61, 10.61, 9.24]]}}, "density": {"method": "The volume that VASP's r²SCAN+rVV10 gave after the learned potential's quench.", "known_error": "It was 4% from the measured density (root mean square) in 45 oxide glasses and dense films.", "g_per_cm3": 7.53}, "thermal_conductivity": {"method": "Calculated by the harmonic theory of Allen and Feldman, in r²SCAN+rVV10 without spin, by our plane-wave PAW DFT code. That relaxed the cell's atoms again at its volume, to 0.003 eV/Å, and found its force constants by perturbation theory, at 500 eV and Γ. They were interpolated to 4×4×4 wavevectors, with the long-ranged forces of the Born charges. A mode's diffusivity sums its couplings to the others by the heat flux, and we gave that sum's delta function a Gaussian's standard deviation of 1.1 meV, which is four spacings of the lower half of the modes. The modes have Bose–Einstein statistics, and the structure is frozen at every temperature. Anharmonicity, the long free paths of sound waves, any electrons' heat and a film's interfaces are left out.", "known_error": "It usually reads low, and it failed its check on films. For about 55 bulk oxide glasses at room temperature, it gave a median 0.8 of the measured value, and 0.65 to 1.1 for eight in ten. About a quarter of those were measured as diffusivities, which we multiplied by our own heat capacities. For 19 oxide and nitride films the median was 0.8 too, but that range was 0.5 to 1.6, and it predicted the changes between one laboratory's films no better than assuming none. In–Zn and In–Ga–Zn oxides read 0.45 to 0.75, and no oxide of Hf or Zr could be checked. Other temperatures are nearly unchecked, and the cold values can be much lower still, as Si₃N₄'s was at 100 K.", "at_300_k_w_per_m_k": 0.738, "along_x_y_and_z_at_300_k_w_per_m_k": [0.679, 0.729, 0.806], "by_temperature_w_per_m_k": {"100 K": 0.374, "150 K": 0.509, "200 K": 0.608, "250 K": 0.682, "300 K": 0.738, "400 K": 0.814, "500 K": 0.859, "600 K": 0.887}}, "dielectric_response": {"method": "Perturbation theory in r²SCAN+rVV10 by our DFT code, on a shifted 2×2×2 mesh, with the ions' part from the harmonic modes at Γ. One soft mode can dominate that part in a cell.", "known_error": "These weren't themselves checked against measurements. In 356 oxide cells both constants were a median 2% above those of a method in VASP, whose static constant erred by about 25% against measured oxides. That one was 1.6 to 1.8 times too high for five of nine films with much La or Zr, and only 0.4 to 0.6 of the four highest measured constants, those of Nb₂O₅, SrTa₂O₆, LaLuO₃ and a bismuth borate.", "electronic_dielectric_constant": 4.47, "static_dielectric_constant": 22.3, "mean_born_charges_e": {"O": -2.52, "Ta": 6.21, "Zr": 5.68}}, "run_times": ["r²SCAN+rVV10 relaxation, perturbation theory with a field and Allen–Feldman sums in our DFT code (103 atoms): 665 s on 16 vCPUs (AMD EPYC)."]}